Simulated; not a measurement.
{"reaction": "[Ti(OH)₄(H₂O)₂] + Cl⁻ + H⁺ ⇌ [TiCl(OH)₃(H₂O)₂] + H₂O", "what": "Exchange of hydroxide, oxide or water for Cl⁻, and a proton, to give Ti(IV) with 1 × chloride, at a net charge of 0", "ligand": {"name": "chloride", "as_a_neutral_molecule": "HCl", "SMILES_without_its_movable_protons,_and_with_its_donors_numbered": "[Cl-:1]"}, "about": "An equilibrium in water at 25 °C and infinite dilution, of the sort that decides what wet etches, cleans and polishes dissolve and keep in solution. A complex here has one central atom, and is given in its lowest form found, with whatever number of bound waters that has. Ions and ligands are crossed to fill series, so many of these species would really precipitate, polymerise or react further, or form too slowly to be seen, and none of that is considered.", "series": ["Exchange of hydroxide, oxide or water for Cl⁻, and a proton, to give M(IV) with 1 × chloride, at a net charge of 0", "Exchange of hydroxide, oxide or water for L, with a charge of −1, and a proton, to give Ti(IV) with 1 × L, at a net charge of 0", "Exchange of hydroxide, oxide or water for Cl⁻, and a proton, to give Ti(IV) with n × chloride, at a net charge of 0", "Exchange of hydroxide, oxide or water for Cl⁻, and a proton, to give Ti(IV) with 1 × chloride, at a net charge of q"], "method": {"solvent": "There are two models of the water, both inside a continuum. The fuller one gives each solute 12 explicit outer waters, beyond any that are bound to its centre. The other has no outer waters. The continuum has no hydrogen bonds, and hydrates small or highly charged ions too weakly, so without outer waters a reaction that neutralises charge is often too favourable by many powers of ten.", "structures": "The learned potential OrbMol-v2, with a cheap continuum and corrections from DFT, searched the number of bound waters, the donors, the protons' places, the shape and the conformation. The lowest forms were then relaxed in B3LYP-D4 by PySCF, in C-PCM water with SMD's radii, with def2-SVP on H to F, def2-TZVP on heavier atoms (less the main groups' f functions), and diffuse functions on N, chalcogens and halogens. They were ranked by their free energy in ωB97M-V, the main method, less 8 kJ/mol for each bound water, which is our estimate of its gain from outer waters. The lowest was given outer waters, as were any close second and any likely form with one or two more bound waters, which may last only among outer ones. The lowest of those was then taken, by that method and the potential's vibrations, or by DFT's own where those were in doubt. It's used in every method. The model with no outer waters uses the form from which that cluster was begun, which needn't be its own lowest. Except under its clusters, a species is described below as it is with no outer waters.", "outer_waters": "The learned potential searched about 250 arrangements of the outer waters on that form, and B3LYP-D4 relaxed the whole of the likeliest cluster in which the solute keeps its protons and ligands. Its vibrations are from one-sided differences of DFT's forces, less the potential's estimate of their anharmonic error. A solute X has the chemical potential of X(H₂O)₁₂, less that of (H₂O)₁₂ at a twelfth of the liquid's concentration. One minimum so stands for the liquid's many arrangements. Bound waters may come off as it relaxes, which leaves more than 12 outer ones, and those further ones are subtracted at water's own chemical potential. The solute's conformation isn't searched again among the waters, so it may keep an inner hydrogen bond that they would really open. A free ligand, or an ion with only water's ligands, usually has the mean of two or three independent searches. Any CCSD(T) value with outer waters is ωB97M-V's, plus what CCSD(T) changes in the reaction without them, in which each proton is for this counted as H₃O⁺ less H₂O. There is none if a species has another form among the waters.", "free_energies": "All methods share the terms for nuclear motion: a rigid rotor with B3LYP-D4's unscaled harmonic vibrations, from differences of its forces, with Grimme's free-rotor entropy for modes under about 100 cm⁻¹. Small imaginary wavenumbers, which waters' nearly free turns often give, count as real. The terms include the spin's multiplicity and the symmetry number, which for a complex and its clusters is that of its donors on the nearest ideal polyhedron, halved if it's chiral and its ligand isn't. A linear complex has the whole molecule's, if that is larger. Other forms, conformers and orbital degeneracy aren't counted. Solutes are at 1 mol/L, and water is the pure liquid.", "stand_ins": "So it searched again, with a closed-shell element standing in for the centre, for the outer waters of [Ti(OH)₄(H₂O)₂], and for the outer waters of [TiCl(OH)₃(H₂O)₂]. DFT relaxed both results with the real element, and the second was taken if it was clearly lower or a new form.", "energies": "Final energies are single points by PySCF, in the def2-TZVPD basis with density fitting, in SMD's continuum of water at 25 °C, with SMD18's radii for Br and I and at least 2 Å for each metal. Elements past Kr have def2's scalar-relativistic core potentials, and there is no other relativity, no spin–orbit coupling and no counterpoise correction. The second continuum is C-PCM, with 1.2 times the van der Waals radii (1.32 Å for H, and at least 2.4 Å for metals) and no surface tensions. The values in a vacuum are on the same structures. There most ions with two or more negative charges don't bind their last electrons, which only the basis holds in. CCSD(T) is a composite estimate of its basis limit in a vacuum, with ωB97M-V's solvation energy added: Hartree–Fock in quadruple zeta, MP2's correlation extrapolated from triple and quadruple zeta (both by PySCF), and Psi4's DLPNO-CCSD(T) less its local MP2 in triple zeta, with its normal cut-offs, but for a tight one on pairs and looser ones on triples. The bases are jun-cc-pV(n+d)Z for H, B to F and Al to Cl, cc-pwCVnZ for the d block, and aug-cc-pwCVnZ less its highest diffuse shell for the heavier p block, with core potentials from Cu on. The d block's outer cores and the heavier p block's d shells are correlated, and other cores are frozen. On 14 small reactions of ours, the local approximation was 0.014 eV (0.6% of their mean size) from canonical CCSD(T) on average, and at most 0.04 eV (3%), and bound every complex a little too weakly. The local approximation can err more for a metal's oxo ions than for other species. On seven such reactions it was within 0.04 eV of canonical CCSD(T) for four, and off by 1.0, 2.2 and 2.3 powers of ten for the rest, the last being for HMnO₄'s pKa with no outer waters, which it puts at −2.0 against the canonical −4.3 (about 50% off).", "water": "With outer waters, a water molecule's chemical potential is the step from (H₂O)₁₂ to (H₂O)₁₃, by the means of about 16 searches of each. Without them, it's that of one molecule in the continuum, at 55.34 mol/L.", "protons": "With outer waters, the proton's chemical potential is calculated, as the step from (H₂O)₁₂ to H⁺(H₂O)₁₂. Without them it isn't calculated: its hydration free energy is −1112.5 kJ/mol, which Tissandier and colleagues derived from measurements (as given by Kelly, Cramer and Truhlar, J. Phys. Chem. B 111, 408).", "properties": "Charges, spins and Wiberg's bond orders are of ωB97M-V's orbitals in SMD, in intrinsic atomic orbitals that are built on the free atoms' Hartree–Fock orbitals. The frontier levels are that calculation's too, where the lowest empty one is often a diffuse state, and the dipole is about the centre of mass.", "tests": "Of 464 species that were searched again with twice the starts, 13 came out over 14 kJ/mol lower with outer waters, which is 2.5 powers of ten in a constant, and 13 as much higher. The largest fall was 25 kJ/mol. Of 925 searches of outer waters on ions that had several, 1 ended over 25 kJ/mol above their middle one, or the lower of two. Such a stray is left out, but wouldn't be noticed in a complex with a ligand, which nearly always has only one. In 189 reactions with no outer waters, ωB97M-V/def2-QZVPPD was 2.9 kJ/mol from the main method on average (4.2% of their free energies' mean size). In 189 reactions with no outer waters, ωB97M-V by Psi4 was 0.9 kJ/mol from the main method on average (1.3% of their free energies' mean size).", "runs": "The runs below include those on rival forms, whose warnings needn't apply to the forms that are used."}, "results": [{"model": "with 12 outer waters", "equation": "[Ti(OH)₄(H₂O)₂] + Cl⁻ + H⁺ ⇌ [TiCl(OH)₃(H₂O)₂] + H₂O", "known_error": "We found too few measured constants of this sort to check it. As a rough guide, this is the check of our binding constants. Against 553 binding constants that were measured, or follow from measured constants, ωB97M-V's values with 12 outer waters were 2.5 powers of ten off on average (50% of their mean size), with a mean error of +1.8.", "scatter": "Independent searches of one solute's outer waters scatter by about 6 kJ/mol, which here is a standard deviation of about 1.4 in the value.", "log₁₀ K of exchange": {"ωB97M-V": 2.2, "PBE0-D3(BJ)": 1.7, "r²SCAN-D4": 0.2, "CCSD(T)": 4.4}, "agreement": "The 4 methods agree in sign, and span 4.2, or 191% of ωB97M-V's value. They share the structures and the model of the water, whose errors aren't in that spread."}, {"model": "with no outer waters", "equation": "[Ti(OH)₄(H₂O)₂] + Cl⁻ + H⁺ ⇌ [TiCl(OH)₃(H₂O)₂] + H₂O", "known_error": "We found too few measured constants of this sort to check it. As a rough guide, this is the check of our binding constants. Against 553 binding constants that were measured, or follow from measured constants, ωB97M-V's values with no outer waters were 9.3 powers of ten off on average (185% of their mean size), with a mean error of +9.3.", "log₁₀ K of exchange": {"ωB97M-V": 8.3, "PBE0-D3(BJ)": 11.6, "r²SCAN-D4": 10.2, "LC-ωPBE-D3(BJ)": 11.8, "CCSD(T)": 12.2}, "agreement": "The 5 methods agree in sign, and span 3.9, or 47% of ωB97M-V's value. They share the structures and the model of the water, whose errors aren't in that spread.", "in_another_continuum": {"ωB97M-V in C-PCM": 5.0}}], "free_energy's_parts_kJ_per_mol": {"ωB97M-V energy in a vacuum": -1447.8, "ωB97M-V SMD solvation": 243.2, "the protons' cited hydration": 1112.5, "B3LYP-D4 nuclear motion, with spin and symmetry": 44.6, "total with no outer waters": -47.4, "ωB97M-V change to the model with outer waters": 35.1, "total with 12 outer waters": -12.3}, "species": [{"species": "[Ti(OH)₄(H₂O)₂]", "spin": "singlet", "coordination_number": 6, "shape": "distorted octahedral", "opposite_each_other": ["H₂O and OH", "H₂O and OH", "OH and OH"], "bonds_to_the_centre": [{"donor": "OH", "B3LYP-D4_lengths_Å": [1.843, 1.851, 1.873, 1.9], "ωB97M-V_bond_orders": [0.96, 0.92, 0.86, 0.77]}, {"donor": "H₂O", "B3LYP-D4_lengths_Å": [2.32, 2.424], "ωB97M-V_bond_orders": [0.22, 0.17]}], "ωB97M-V_charges_e": {"Ti": 1.49, "OH, on average": -0.43, "H₂O, on average": 0.12}, "most_positive_proton": {"on": "O", "ωB97M-V_charge_e": 0.427, "B3LYP-D4_bond_length_Å": 0.97}, "ωB97M-V_levels_eV": {"highest filled": -10.737, "lowest empty": 0.595}, "ωB97M-V_dipole_D": 10.85, "ωB97M-V_SMD_solvation_energy_kJ_per_mol": -156.3, "CCSD_T1_diagnostic": 0.0224, "B3LYP-D4_zero_point_energy_kJ_per_mol": 260.5, "symmetry_number": 2, "searched": {"relaxations by the learned potential": 264, "constitutions ranked by DFT": 17, "forms that DFT began to relax": 7}, "other_forms": [{"form": "[Ti(OH)₄]", "spin": "singlet", "shape": "tetrahedral", "donors": {"OH": 4}, "free_energy_above_it_with_no_outer_waters_kJ_per_mol": {"ωB97M-V": -23.2, "PBE0-D3(BJ)": -31.7, "r²SCAN-D4": -17.3, "LC-ωPBE-D3(BJ)": -33.4}}, {"form": "[Ti(OH)₄(H₂O)]", "spin": "singlet", "shape": "trigonal bipyramidal", "donors": {"OH": 4, "H₂O": 1}, "free_energy_above_it_with_no_outer_waters_kJ_per_mol": {"ωB97M-V": -15.1, "PBE0-D3(BJ)": -18.9, "r²SCAN-D4": -11.7, "LC-ωPBE-D3(BJ)": -19.8}}], "forms_compared_with_outer_waters": {"about": "Each is from its own search, and as DFT left it. Their free energies are by ωB97M-V and the learned potential's vibrations, and are unsure by about 10 kJ/mol. ", "forms": [{"form": "[Ti(OH)₄(H₂O)₂]", "spin": "singlet", "shape": "octahedral", "donors": {"OH": 4, "H₂O": 2}, "free_energy_kJ_per_mol": 0}, {"form": "[Ti(OH)₄(H₂O)]", "spin": "singlet", "shape": "trigonal bipyramidal", "donors": {"OH": 4, "H₂O": 1}, "free_energy_kJ_per_mol": 0}, {"form": "[Ti(OH)₄]", "spin": "singlet", "shape": "tetrahedral", "donors": {"OH": 4}, "free_energy_kJ_per_mol": 4}]}, "its_clusters_with_outer_waters": [{"hydrogen_bonds_given_to_the_outer_waters": 8, "hydrogen_bonds_taken_from_them": 6, "ωB97M-V_charge_on_them_e": 0.03, "B3LYP-D4_bonds_to_the_centre_Å": {"OH": [1.845, 1.846, 1.859, 1.969], "H₂O": [2.232, 2.536]}, "ωB97M-V_chemical_potential_less_that_with_no_outer_waters_kJ_per_mol": 7.1}, {"hydrogen_bonds_given_to_the_outer_waters": 6, "hydrogen_bonds_taken_from_them": 6, "ωB97M-V_charge_on_them_e": 0.01, "B3LYP-D4_bonds_to_the_centre_Å": {"OH": [1.823, 1.834, 1.872, 1.958], "H₂O": [2.372, 2.415]}, "ωB97M-V_chemical_potential_less_that_with_no_outer_waters_kJ_per_mol": -1.8}]}, {"species": "Cl⁻", "spin": "singlet", "ωB97M-V_most_negative_donor's_charge_e": -1.0, "ωB97M-V_levels_eV": {"highest filled": -8.9, "lowest empty": 2.17}, "ωB97M-V_dipole_D": 0.0, "ωB97M-V_SMD_solvation_energy_kJ_per_mol": -269.7, "CCSD_T1_diagnostic": 0.0066, "B3LYP-D4_zero_point_energy_kJ_per_mol": 0.0, "symmetry_number": 1, "its_clusters_with_outer_waters": [{"hydrogen_bonds_given_to_the_outer_waters": 0, "hydrogen_bonds_taken_from_them": 4, "ωB97M-V_charge_on_them_e": -0.25, "ωB97M-V_chemical_potential_less_that_with_no_outer_waters_kJ_per_mol": -32.2}, {"hydrogen_bonds_given_to_the_outer_waters": 0, "hydrogen_bonds_taken_from_them": 4, "ωB97M-V_charge_on_them_e": -0.27, "ωB97M-V_chemical_potential_less_that_with_no_outer_waters_kJ_per_mol": -30.5}, {"hydrogen_bonds_given_to_the_outer_waters": 0, "hydrogen_bonds_taken_from_them": 4, "ωB97M-V_charge_on_them_e": -0.26, "ωB97M-V_chemical_potential_less_that_with_no_outer_waters_kJ_per_mol": -31.9}]}, {"species": "[TiCl(OH)₃(H₂O)₂]", "spin": "singlet", "coordination_number": 6, "shape": "distorted octahedral", "opposite_each_other": ["Cl and OH", "H₂O and OH", "H₂O and OH"], "bonds_to_the_centre": [{"donor": "Cl", "B3LYP-D4_lengths_Å": [2.447], "ωB97M-V_bond_orders": [0.56]}, {"donor": "OH", "B3LYP-D4_lengths_Å": [1.827, 1.829, 1.84], "ωB97M-V_bond_orders": [1.01, 1.0, 0.95]}, {"donor": "H₂O", "B3LYP-D4_lengths_Å": [2.251, 2.283], "ωB97M-V_bond_orders": [0.25, 0.23]}], "ωB97M-V_charges_e": {"Ti": 1.41, "Cl": -0.61, "OH, on average": -0.36, "H₂O, on average": 0.14}, "most_positive_proton": {"on": "O", "ωB97M-V_charge_e": 0.433, "B3LYP-D4_bond_length_Å": 0.972}, "ωB97M-V_levels_eV": {"highest filled": -10.244, "lowest empty": 0.368}, "ωB97M-V_dipole_D": 12.75, "ωB97M-V_SMD_solvation_energy_kJ_per_mol": -152.0, "CCSD_T1_diagnostic": 0.0229, "B3LYP-D4_zero_point_energy_kJ_per_mol": 230.9, "symmetry_number": 1, "searched": {"relaxations by the learned potential": 264, "constitutions ranked by DFT": 16, "forms that DFT began to relax": 8}, "other_forms": [{"form": "[TiCl(OH)₃(H₂O)]", "spin": "singlet", "shape": "trigonal bipyramidal", "donors": {"Cl": 1, "OH": 3, "H₂O": 1}, "free_energy_above_it_with_no_outer_waters_kJ_per_mol": {"ωB97M-V": 4.9, "PBE0-D3(BJ)": -0.1, "r²SCAN-D4": 4.9, "LC-ωPBE-D3(BJ)": 0.9}}, {"form": "[TiCl(OH)₃]", "spin": "singlet", "shape": "tetrahedral", "donors": {"Cl": 1, "OH": 3}, "free_energy_above_it_with_no_outer_waters_kJ_per_mol": {"ωB97M-V": 0.6, "PBE0-D3(BJ)": -8.8, "r²SCAN-D4": 2.7, "LC-ωPBE-D3(BJ)": -8.2}}], "B3LYP-D4_harmonic_wavenumbers_cm⁻¹": "91 108 119 125 151 159 172 179 197 203 212 228 242 260 269 280 306 390 457 500 533 545 569 589 666 682 734 1560 1589 3734 3747 3781 3786 3795 3811 3826", "B3LYP-D4_atoms_Å": "Ti 0.000 0.000 0.000; Cl -0.535 1.446 -1.900; O -1.727 -0.489 0.352; O 2.053 0.352 -0.854; O 0.878 -1.308 0.951; O -0.036 -1.558 -1.668; O 0.172 1.406 1.153; H 0.659 -2.234 -1.603; H 0.742 1.361 1.938; H 2.036 0.858 -1.684; H 0.012 -1.212 -2.574; H 1.840 -1.416 1.005; H -2.158 -1.209 -0.137; H 2.585 -0.440 -1.038", "its_clusters_with_outer_waters": [{"hydrogen_bonds_given_to_the_outer_waters": 6, "hydrogen_bonds_taken_from_them": 4, "ωB97M-V_charge_on_them_e": 0.25, "B3LYP-D4_bonds_to_the_centre_Å": {"Cl": [2.626], "OH": [1.792, 1.794, 1.861], "H₂O": [2.138, 2.482]}, "ωB97M-V_chemical_potential_less_that_with_no_outer_waters_kJ_per_mol": 4.2}], "the_first_cluster's_B3LYP-D4_atoms_Å": "Ti 0.000 0.000 0.000; Cl -1.009 2.136 -1.147; O -1.560 -0.865 0.177; O 2.002 1.307 -0.669; O 1.230 -1.352 0.351; O 0.167 -0.573 -2.053; O 0.056 0.912 1.544; H 0.893 -1.150 -2.395; H 0.501 1.716 1.929; H 1.689 2.020 -1.248; H -0.217 -0.079 -2.822; H 2.154 -1.144 0.639; H -1.981 -1.454 -0.524; H 2.636 0.765 -1.207; O 3.580 1.926 1.479; H 3.048 1.824 0.651; H 4.342 2.471 1.232; O 1.357 -3.724 -0.817; H 1.909 -4.316 -0.286; H 1.286 -2.866 -0.303; O 0.294 4.601 0.430; H -0.097 3.874 -0.101; H 0.976 4.985 -0.143; O 2.160 -2.214 -2.895; H 2.126 -2.609 -3.779; H 1.981 -2.940 -2.246; O 3.889 -0.863 0.911; H 4.039 -0.736 -0.051; H 3.902 0.050 1.267; O -1.047 -4.612 -1.782; H -0.170 -4.324 -1.429; H -0.873 -4.889 -2.693; O -0.930 0.867 -4.050; H -0.184 1.135 -4.643; H -1.070 1.604 -3.426; O 3.803 -0.329 -1.845; H 3.318 -1.039 -2.333; H 4.507 -0.021 -2.435; O 1.278 3.090 2.533; H 0.998 3.711 1.820; H 2.186 2.810 2.279; O -2.708 -2.417 -1.628; H -2.120 -3.204 -1.737; H -2.729 -1.976 -2.510; O 1.219 1.436 -5.635; H 1.131 2.205 -6.220; H 1.995 1.634 -5.087; O -2.858 -1.125 -4.081; H -2.172 -0.424 -4.152; H -2.685 -1.722 -4.825"}], "run_times": ["a search by a learned potential (OrbMol-v2, with a cheap continuum), with single points by B3LYP-D4 in C-PCM water in PySCF, 3 runs (3 to 18 atoms): 18 to 147 s each on 8 vCPUs (AMD EPYC).", "relaxation of the likeliest forms by B3LYP-D4 in C-PCM water, in PySCF, 4 runs (14 to 15 atoms): 50 to 270 s each on 8 vCPUs (AMD EPYC, Intel Xeon).", "a search by a learned potential (OrbMol-v2, with a cheap continuum), with single points and forces by B3LYP-D4 in C-PCM water in PySCF, 2 runs (17 to 18 atoms): 146 to 170 s each on 8 vCPUs (AMD EPYC, Intel Xeon).", "relaxation of the likeliest forms by B3LYP-D4 in C-PCM water, in PySCF (3 atoms): 17 s on 4 vCPUs (AMD EPYC).", "vibrations by B3LYP-D4 in C-PCM water, in PySCF, 5 runs (3 to 12 atoms): 5 to 366 s each on 4 vCPUs (AMD EPYC).", "def2-TZVPD single points in PySCF, in four functionals in SMD water, and in ωB97M-V also in C-PCM and a vacuum, 13 runs (1 to 15 atoms): 9 to 541 s each on 4 vCPUs (AMD EPYC, Intel Xeon).", "vibrations by B3LYP-D4 in C-PCM water, in PySCF, 2 runs (14 to 15 atoms): 216 to 258 s each on 16 vCPUs (AMD EPYC).", "a search for forms with more bound waters by a learned potential (OrbMol-v2, with a cheap continuum), with single points by B3LYP-D4 in C-PCM water in PySCF, 2 runs (17 to 18 atoms): 42 to 66 s each on 8 vCPUs (Intel Xeon).", "a search of outer waters by a learned potential (OrbMol-v2, with a cheap continuum), 12 runs (37 to 51 atoms): 400 to 972 s each on 32 vCPUs (AMD EPYC, Intel Xeon).", "relaxation with outer waters by B3LYP-D4 in C-PCM water, in PySCF, 21 runs (37 to 51 atoms): 310 to 1,312 s each on 16 vCPUs (AMD EPYC, Intel Xeon).", "a search of outer waters by a learned potential (OrbMol-v2, with a cheap continuum), with a closed-shell stand-in for the centre, 9 runs (45 to 51 atoms): 612 to 1,886 s each on 32 vCPUs (AMD EPYC, Intel Xeon).", "def2-TZVPD single points in PySCF, in three functionals in SMD water, 9 runs (45 to 51 atoms): 791 to 1,237 s each on 16 vCPUs (AMD EPYC).", "vibrations with outer waters by B3LYP-D4 in C-PCM water, in PySCF, 9 runs (37 to 51 atoms): 642 to 2,056 s each on 32 vCPUs (AMD EPYC, Intel Xeon).", "single point by B3LYP-D4 in C-PCM water, in PySCF (1 atoms): 11 s on 4 vCPUs (AMD EPYC).", "def2-TZVPD single points in PySCF, in three functionals in SMD water, 3 runs (37 atoms): 535 to 639 s each on 8 vCPUs (AMD EPYC, Intel Xeon)."]}